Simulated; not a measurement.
{"formula": "GaAlSbAs", "space_group": "R3m", "property": "Seebeck coefficient against doping and temperature", "of": {"carriers": "electrons"}, "method": {"name": "Boltzmann equation at a constant relaxation time, on HSE06's bands with spin–orbit coupling", "program": "The DFT code and BoltzTraP2 26.3.1", "known_error": "In our tests on five undoped semimetals at 300 K, it had the wrong sign in two, and missed the measured coefficients by 8 to 79 μV/K, while it gave another, Fe₂VAl, a false gap of about 1 eV. In later tests with the DFT code on ScAs and WSi₂, whose bands overlap by over 1 eV, it had the right signs, and missed their small coefficients by up to 7 μV/K. In our tests on 16 doped crystals with gaps under 1 eV in r²SCAN, it missed 66 measured coefficients by 20 μV/K in the median, and nine in ten by under 70. Our tests had bands that were fitted to HSE06's levels at fewer k-points."}, "notes": ["The undoped values hang on the gap, and the coefficient above all on the assumption that electrons and holes have the same relaxation time.", "Each mass is that of one parabolic band with as many electrons and the same conductivity or Seebeck coefficient. Those are of the electrons alone, and count the undoped crystal's own among them.", "The values without an axis are for grains of all orientations side by side.", "While one sign of carrier conducts, the coefficient depends on how the relaxation time changes with energy, and not on its length. The second set of values has scattering in proportion to the density of states, which in doped crystals missed measurements by more, nearly always falling short, and sometimes had the wrong sign.", "Doping only moves the Fermi level in the static crystal's bands, which is crude at 10²¹ per cm³. Phonon drag and polarons are left out, and whether the crystal can be so doped or so heated isn't calculated."], "caution": "Some of these results are doubtful; see the notes after them.", "structure": {"cell": {"a": 4.178, "c": 20.489}, "sites": [["Ga", "3a", 0, 0, 0], ["Al", "3a", 0, 0, 0.4901], ["Sb", "3a", 0, 0, 0.8712], ["As", "3a", 0, 0, 0.3704]], "relaxed_in": "r²SCAN+rVV10", "starting_structure": "a calculated one from the Alexandria database"}, "values": {"net_doping_per_cm3": [1e+18, 1e+19, 1e+20, 1e+21], "seebeck_coefficient_microvolt_per_K": {"300 K": [-106, -51, null, null], "600 K": [-82, -96, null, null], "900 K": [-68, -110, null, null]}, "seebeck_coefficient_with_scattering_by_density_of_states_microvolt_per_K": {"300 K": [-46, -13, null, null], "600 K": [-68, -31, null, null], "900 K": [-70, -47, null, null]}, "seebeck_coefficient_by_axis_microvolt_per_K": {"a": {"300 K": [-101, -53, null, null], "600 K": [-70, -99, null, null], "900 K": [-59, -112, null, null]}, "c": {"300 K": [-121, -45, null, null], "600 K": [-122, -86, null, null], "900 K": [-101, -104, null, null]}}, "conductivity_over_relaxation_time_1e18_per_ohm_m_s": {"300 K": [0.48, 2.8, null, null], "600 K": [1.0, 2.7, null, null], "900 K": [1.9, 2.9, null, null]}, "conductivity_over_relaxation_time_by_axis_1e18_per_ohm_m_s": {"a": {"300 K": [0.55, 3.1, null, null], "600 K": [1.2, 3.1, null, null], "900 K": [2.3, 3.4, null, null]}, "c": {"300 K": [0.36, 2.0, null, null], "600 K": [0.68, 1.9, null, null], "900 K": [1.2, 1.9, null, null]}}, "undoped_seebeck_coefficient_microvolt_per_K": {"300 K": -54, "600 K": -59, "900 K": -58}, "undoped_seebeck_coefficient_with_scattering_by_density_of_states_microvolt_per_K": {"300 K": -78, "600 K": -74, "900 K": -72}, "undoped_seebeck_coefficient_by_axis_microvolt_per_K": {"a": {"300 K": -35, "600 K": -43, "900 K": -47}, "c": {"300 K": -127, "600 K": -116, "900 K": -98}}, "undoped_conductivity_over_relaxation_time_1e18_per_ohm_m_s": {"300 K": 0.28, "600 K": 0.92, "900 K": 1.9}, "undoped_conductivity_over_relaxation_time_by_axis_1e18_per_ohm_m_s": {"a": {"300 K": 0.33, "600 K": 1.1, "900 K": 2.2}, "c": {"300 K": 0.18, "600 K": 0.6, "900 K": 1.2}}, "undoped_carriers_of_each_sign_per_cm3": {"300 K": 4.5e+17, "600 K": 2.2e+18, "900 K": 5.6e+18}, "fermi_level_above_the_conduction_band_bottom_eV": {"300 K": [0.08, 0.24, null, null], "600 K": [0.09, 0.22, null, null], "900 K": [0.13, 0.21, null, null]}, "conductivity_mass_in_electron_masses": {"300 K": [0.066, 0.1, null, null], "600 K": [0.087, 0.11, null, null], "900 K": [0.11, 0.12, null, null]}, "seebeck_mass_in_electron_masses": {"300 K": [0.05, 0.08, null, null], "600 K": [0.067, 0.084, null, null], "900 K": [0.083, 0.092, null, null]}, "highest_power_factor_over_relaxation_time_1e10_W_per_m_K2_s": {"300 K": 0.76, "600 K": 2.7, "900 K": 6.2}, "doping_at_that_power_factor_per_cm3": {"300 K": 4e+18, "600 K": 5e+19, "900 K": 6e+19}, "seebeck_coefficient_at_that_power_factor_microvolt_per_K": {"300 K": -74, "600 K": -53, "900 K": -77}, "with_a_coefficient_of_at_least_100_microvolt_per_K": {"highest_power_factor_over_relaxation_time_1e10_W_per_m_K2_s": {"300 K": 0.67, "600 K": 2.4, "900 K": 5.2}, "doping_at_that_power_factor_per_cm3": {"300 K": 2e+18, "600 K": 9e+18, "900 K": 2e+19}, "seebeck_coefficient_at_that_power_factor_microvolt_per_K": {"300 K": -100, "600 K": -100, "900 K": -100}}, "gap_of_these_bands_eV": 0.01}, "ground_state": {"method": "r²SCAN+rVV10", "program": "dft", "energy_above_hull_meV_per_atom": 104, "magnetic_order": "none"}, "notes_on_the_results": {"notes": ["Those differ slightly, which adds to the error of any difference between the runs, and can by itself fail a check.", "HSE06's levels were calculated at every k-point. A rough fit to them, from r²SCAN's bands, served only to choose the first of those k-points.", "The bands have next to no gap or overlap, against a gap of 0.02 eV in r²SCAN with spin–orbit coupling. A narrow gap or an overlap can change much with the method, and these results with it.", "Within 0.3 eV of their bottom, the conduction bands have minima at Γ (one valley).", "The sums count the calculated bands' states within 1.2 eV of the band edges, with BoltzTraP2's limit on the Fermi function's argument (fd._FD_XMAX) set to 60. For the second set, our script finds the mean squared velocity at each energy in bins of 0.005 meV, on up to eight randomly shifted k-meshes.", "BoltzTraP2 interpolated the bands from 140 k-points that symmetry leaves distinct, and misses further points near the edges by about 3 meV. As a check, the sums were repeated with those further points in the interpolation, and on a coarser mesh of the interpolated bands, each time with other random shifts. That changes the given tables of Seebeck coefficients and conductivities by 3% or less, with a coefficient's size taken as at least 86 μV/K and at most 500.", "If the real crystal has a gap, even HSE06 may leave it too narrow or closed, since the structure was relaxed without one, which can move the bonds that set it.", "The undoped crystal's own electrons and holes change the coefficient by 10 μV/K or more up to 10¹⁸ per cm³ at 300 K, up to 10¹⁸ at 600 K and up to 10¹⁹ at 900 K, and the second set's often at heavier doping and lower temperature too. Those values hang on the gap, and on giving electrons and holes the same relaxation time.", "A null Seebeck coefficient at one doping is where the Fermi level would lie over 0.5 eV beyond the gap, which wasn't calculated.", "The highest power factor is sought among the dopings of 10¹⁷ to 10²¹ per cm³ that give the coefficient the carriers' own sign, and leave the Fermi level within 0.5 eV of the gap. At 600 and 900 K it is still rising at one of those limits. At 300, 600 and 900 K its coefficient is under 100 μV/K in size, so the carriers' own conduction of heat would leave a poor thermoelectric.", "The remaining notes are on the crystal's structure and ground state.", "The ground state's bands, in r²SCAN+rVV10, touch or overlap only slightly, and that functional can close a real gap."]}, "run_times": {"this_property": ["r²SCAN single point, 2 runs (4 atoms): 4 s (108 k-points) and 20 s (2,048 k-points) on 4 vCPUs (Intel Xeon).", "r²SCAN single point with band energies, 2 runs (4 atoms, 500 k-points): 5 s (bands at 3 k-points) and 11 s (bands at 213 k-points) on 4 vCPUs (Intel Xeon 6975P-C).", "r²SCAN single point with band energies (4 atoms, 500 k-points, bands at 663 k-points): 7 s on 16 vCPUs (AMD EPYC).", "r²SCAN+SOC single point with band energies, 4 runs (4 atoms, 500 k-points): from 7 s (bands at 99 k-points) to 25 s (bands at 88 k-points) on 16 vCPUs, summing to 56 s.", "r²SCAN+SOC single point with band energies, 2 runs (4 atoms, 500 k-points, bands at 10 k-points): 20 to 27 s each on 4 vCPUs (Intel Xeon).", "Gaussian-process model of a hybrid's correction to the bands, 5 runs: 2 s each on 4 vCPUs (AMD EPYC), summing to 10 s.", "HSE06+SOC single point with band energies, 4 runs (4 atoms, 64 k-points, light settings): from 42 s (bands at 20 k-points) to 2.5 min (bands at 28 k-points) on 16 vCPUs, summing to 6.2 min.", "HSE06+SOC single point with band energies (4 atoms, 64 k-points, bands at 189 k-points, light settings): 64 min on 16 vCPUs (Intel Xeon).", "BoltzTraP2, band interpolation and Boltzmann transport, 3 runs (4 atoms, 8 bands): from 35 s to 78 s (both of those: 140 irreducible k-points) on 4 vCPUs (AMD EPYC), summing to 2.5 min.", "BoltzTraP2, band interpolation and search for valleys (4 atoms, 8 bands, 140 irreducible k-points): 32 s on 4 vCPUs (AMD EPYC).", "Together these used 19 vCPU-hours."]}}